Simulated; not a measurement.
{"formula": "Sn3F8", "space_group": "P2_1/c", "property": "lattice thermal conductivity", "of": {"temperature_K": 600}, "method": {"name": "the phonons' Boltzmann equation with three-phonon, four-phonon and isotope scattering, and wave-like tunnelling between branches, on forces from r²SCAN+rVV10", "program": "The DFT code, phono3py 4.13 and FourPhonon 1.3, with our own scripts for the force constants", "known_error": "In our tests near 300 K, some in PBEsol, crystals that were too anharmonic for this method or had imaginary modes came out at 0.3 to 4 times the measured value."}, "notes": ["An element's sites are numbered in the order in which the structure lists them.", "Wavevectors q are in the reciprocal axes of the conventional cell.", "The values leave out spin–orbit coupling.", "The remaining notes are on the crystal's structure and ground state.", "The gap of a halide in r²SCAN+rVV10 is typically 25 to 35% too narrow, by our tests."], "caution": "Some of these results are doubtful; see the notes after them.", "values": {"conductivity_W_per_m_K": null}, "structure": {"cell": {"a": 5.044, "b": 5.278, "c": 13.371, "beta": 112.07}, "sites": [["Sn", "2a", 0, 0, 0], ["Sn", "4e", 0.3165, 0.0501, 0.3326], ["F", "4e", 0.086, 0.1115, 0.753], ["F", "4e", 0.1114, 0.1813, 0.4458], ["F", "4e", 0.2696, 0.6917, 0.4551], ["F", "4e", 0.3052, 0.0408, 0.1441]], "relaxed_in": "r²SCAN+rVV10", "starting_structure": "a calculated one from the Materials Project"}, "ground_state": {"method": "r²SCAN+rVV10", "program": "dft", "energy_above_hull_meV_per_atom": 0, "magnetic_order": "none"}, "notes_on_the_results": {"notes": ["The conductivity isn't settled, since at 600 K the calculated widths of its phonons are on average 12.8% of their frequencies, and we trust this perturbation theory only up to 8%. The fitted force constants give no imaginary phonon.", "Much of the heat would pass by tunnelling between modes, which this method overestimates in a crystal of weakly bound layers, chains or molecules. The solution itself came to 0.78 W/(m K), as a mean over directions. That and the figures below may be far off, and count as no values. In our tests, crystals that were too anharmonic mostly came out at 0.4 to 0.9 times their measured conductivities, but CuI at 4 times. The force constants were fitted to the forces in 70 randomly displaced supercells, with Born charges found by perturbation theory with r²SCAN.", "By direction, the solution came to 0.61 W/(m K) along a, 0.80 along b and 1.01 along c, and its principal values are 0.53, 0.80 and 1.02. The lowest lies 2° from the normal to b and c. The lowest isn't settled, since much of it is tunnelling between modes, which this method overestimates across weakly bound layers or chains.", "The heat capacity is 2.66 MJ/(m³ K). In displacements as large as classical thermal motion's, the cubic forces are 28% of the harmonic ones. The strongest bonds set that figure, which says little of a loosely held atom. Over all the modes, most of which carry little heat, the phonons' widths are on average 12.8% of their frequencies. Four-phonon collisions make 24% of the scattering of those that carry the heat.", "Half of the heat is carried by phonons below 41 cm⁻¹, and nine tenths below 410, in a spectrum that reaches 599 and whose widest gap runs from 300 to 358. Half is carried by free paths of over 2.5 nm, in modes that hold 1.1% of the heat capacity. Half is carried by phonons that are faster than 1.6 km/s, and half by those that live longer than 1.3 ps. These medians follow whichever modes still carry the heat, so more scattering can raise them.", "By frequency, in steps of 100 cm⁻¹ from zero, the shares of the heat are 76, 6, 5, 2, 4 and 6%. By branch, counted from the lowest at each wavevector, the first 6 carry 20, 18, 15, 5, 9 and 1%, and the other 60 together 31%.", "These are the 8 modes with the largest shares of the heat on this mesh of 297 wavevectors, each with its number of equivalent wavevectors, its frequency, speed and lifetime, and their joint share: branch 3 at q = (0, 1/9, 0), ×2, 24 cm⁻¹, 3.3 km/s, 5.7 ps, 3.0%; branch 3 at q = (1/11, 1/9, 0), ×4, 29 cm⁻¹, 2.8 km/s, 4.4 ps, 2.9%; branch 3 at q = (1/11, 0, 0), ×2, 17 cm⁻¹, 2.6 km/s, 9.6 ps, 2.6%; branch 2 at q = (1/11, 0, 0), ×2, 11 cm⁻¹, 1.8 km/s, 19 ps, 2.5%; branch 1 at q = (1/11, 0, 0), ×2, 9 cm⁻¹, 1.4 km/s, 25 ps, 2.2%; branch 5 at q = (0, 1/9, 1/3), ×4, 43 cm⁻¹, 3.3 km/s, 1.7 ps, 1.7%; branch 1 at q = (0, 1/9, 1/3), ×4, 21 cm⁻¹, 1.9 km/s, 5.2 ps, 1.7%; branch 2 at q = (0, 1/9, 1/3), ×4, 24 cm⁻¹, 1.9 km/s, 4.4 ps, 1.5%. The modes nearest Γ also stand for the longer waves that the mesh misses, so their shares, and those of the lowest frequencies, depend on the mesh. The four-phonon rates are sampled at random, so the lifetime and share of a mode that is scattered mostly that way can be far off.", "It would be 15% higher without four-phonon scattering, the same with one isotope of each element, and the same by relaxation times, which treat every collision as resisting the flow. Tunnelling between modes gives 61% of it, or 0.47 W/(m K), which is left out of the shares of the heat above. Our own correction for the longest sound waves, which phono3py's mesh samples poorly, gives 5% of the conductivity. In grains of 100 nm, whose walls scatter every phonon, it is 0.76 W/(m K), or 97% as much. Of the heat in those grains, tunnelling aside, half is carried below 43 cm⁻¹ and nine tenths below 433, and the lowest three branches carry 51%. Tunnelling isn't calculated again for the mean values without four-phonon scattering, with one isotope of each element and in grains, but is held at 0.47 W/(m K).", "By the fitted force constants, the lowest optical mode at Γ is 43 cm⁻¹, with 70% of its kinetic energy on Sn (38% on Sn1 and 31% on Sn2) and 30% on F (11% on F2); and the lowest mode of the waves that double the cell, at q = (0, 0, 1/2), is 23 cm⁻¹, moving the atoms mostly along a, with 69% of its kinetic energy on Sn (46% on Sn2 and 23% on Sn1) and 31% on F. Under 40 cm⁻¹ the fit can be off by tens of cm⁻¹, and can hide a weak instability.", "At 600 K its phonons are strongly damped. Heat then also shifts their frequencies, which is left out, and can change the value by a third or more.", "A separate calculation of its harmonic spectrum, by frozen waves, found no imaginary mode at its own wavevectors."]}, "run_times": {"this_property": ["Drawing of randomly displaced supercells: 2 s on 4 vCPUs (Intel Xeon).", "r²SCAN+rVV10 single point, 74 runs: from 7 s (66 atoms, 4 k-points) to 35 s (110 atoms, 2×2×2 k-mesh) on 16 vCPUs (AMD EPYC), summing to 16 min.", "r²SCAN DFPT permittivity and Born charges with their ground state (22 atoms, 32 k-points, further k-points of its own for the field's response): 28 s on 16 vCPUs (AMD EPYC).", "phono3py and FourPhonon, phonon Boltzmann transport with three-phonon scattering and randomly sampled four-phonon processes, after a fit of force constants to given forces (22 atoms, 297 three-phonon q-points): 5.8 min on 16 vCPUs (AMD EPYC).", "Together these used 6.0 vCPU-hours."]}}